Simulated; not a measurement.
{"formula": "K3Pd2H4", "space_group": "Cmcm", "property": "optical response and colour of a metal", "method": {"name": "r²SCAN", "program": "dft", "known_error": "In our tests on 21 metals, its reflectance near 633 nm missed the measured one by 4 percentage points in the median, but by 19 to 28 in copper, TiN and AuAl₂, and in an earlier test by 38 in VN."}, "notes": ["The spectrum is that of independent particles, without local fields or spin–orbit coupling. The free electrons' damping isn't calculated, but taken as 0.1 eV. The transitions between bands are smeared by 0.1 eV, and their lifetimes, which would smooth peaks and dips, are left out.", "A reflectance is a flat surface's at normal incidence, and the colour is that of its mirror reflection in daylight. They and ε are means over polarisations. The film is free-standing and has that mean ε, and the sunlight is AM1.5G. The sphere is far smaller than the wavelength, and a value for a range is a mean over photon energy.", "The lowest plasmon is taken as the first energy at which ε₁ rises through zero with an ε₂ under 2, or under 5 if that zero is sharp. The strongest peak of energy loss can lie far higher."], "structure": {"cell": {"a": 6.081, "b": 9.57, "c": 11.116}, "sites": [["K", "4c", 0, 0.3033, 0.25], ["K", "8f", 0, 0.3323, 0.5829], ["Pd", "4a", 0, 0, 0], ["Pd", "4c", 0, 0.9714, 0.25], ["H", "16h", 0.1838, 0.0315, 0.623]], "relaxed_in": "r²SCAN", "starting_structure": "a calculated one from the Open Quantum Materials Database"}, "values": {"unscreened_plasma_energy_of_free_electrons_eV": 3.64, "least_unscreened_plasma_energy_over_polarisations_eV": 2.28, "polarisation_of_plasmon_and_onset": "along c", "lowest_plasmon_eV": 2.35, "interband_onset_eV": null, "width_of_clear_window_above_plasmon_eV": 0.01, "reflectance_percent": {"450 nm": 14, "550 nm": 28, "633 nm": 37, "650 nm": 37}, "permittivity_at_633_nm": {"ε1": 1.2, "ε2": 1.2}, "interband_ε2": {"0.5 eV": 1.1, "0.75 eV": 0.46, "1 eV": 0.38, "1.25 eV": 0.45, "1.5 eV": 0.44, "2 eV": 1.1, "3 eV": 1.6, "5 eV": 2.2}, "colour_CIELAB": {"L*": 60, "a*": 12, "b*": 24, "C*": 27}, "sunlight_absorbed_by_an_opaque_piece_percent": 61, "daylight_through_a_10_nm_film_percent": 84, "width_of_hyperbolic_range_eV": 1.02, "absorption_of_a_small_sphere_in_water_um2_per_um3": {"400 to 700 nm": 29, "700 to 1350 nm": 8.4}, "mean_interband_ε2_from_800_to_2500_nm": 0.48}, "ground_state": {"method": "r²SCAN", "program": "dft", "energy_above_hull_meV_per_atom": 45, "magnetic_order": "none"}, "notes_on_the_results": {"notes": ["The free electrons' plasma energy is 3.64 eV (2.3 along a, 2.6 along b and 5.3 along c). The plasmon is given for light polarised along c, where the crystal conducts best. With the transitions between bands, the lowest plasmon lies at 2.35 eV, where that polarisation's ε₁ rises through zero and ε₂, with the free electrons' part, is 1.1. By axis, the lowest plasmons are: 1.14 eV along a, 1.15 eV along b and 2.35 eV along c.", "Up to 8 eV, the mean ε₂ of the transitions between bands has local peaks of 2.3 at 2.5 eV, 2.6 at 3.8 eV and 3.8 at 6.8 eV. For light polarised along c, the ε₂ of the transitions between bands is already over 1 at 0.3 eV, the lowest energy that is looked at, so no onset is given. But it falls under 1 higher up. Counting only energies below 5 eV, it stays there longest from 0.59 eV, and that stretch ends at 2.37 eV. It stays under 1 from the plasmon up to 2.37 eV, which is a clear window of 0.01 eV, less than the transitions are smeared by.", "At 633 nm, by axis, ε is 2.8 + 0.70i along a, 4.1 + 2.4i along b and −3.4 + 0.48i along c. Depending on the polarisation, it reflects 7% along a, 16% along b and 89% along c, a contrast of 82 points.", "Between 0.5 and 5 eV, a small sphere of it in water absorbs with its most prominent peak at 1.95 eV, where its cross-section for each volume is 144 μm² per μm³ and ε is −3.5 + 0.49i for the polarisation that absorbs most. The sphere's plasmon needs ε₁ near −3.5 and a small ε₂.", "From 1.25 eV to 2.27 eV the crystal is hyperbolic: ε₁ is negative for one polarisation and positive for another, and in both larger in size than ε₂. The loss matters least at 2.10 eV, where ε is 3.2 + 0.61i along a, 4.1 + 2.9i along b and −2.2 + 0.41i along c. Its lower end is set by the positive ε₁, and just beyond it ε is 0.82 + 0.86i along b. Its upper end is set by the negative ε₁, and just beyond it ε is −0.57 + 0.62i along c."]}, "run_times": {"this_property": ["r²SCAN single point with independent-particle optics (18 atoms, 216 k-points, 108-point k-mesh for the optics, 183 bands, k·p interpolation between the k-points): 52 s on 16 vCPUs (Intel Xeon)."]}}